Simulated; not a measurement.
{"formula": "SrThBr6", "space_group": "Pmma", "property": "point defect", "of": {"defect": "interstitial H"}, "method": {"name": "HSE06 supercell at one k-point, with the atoms held where r²SCAN+rVV10 left them after a search in PBEsol, and corrected for its size", "program": "VASP 6.6.1, with our DFT code for the band gap and the permittivities, and pydefect 0.10.1 for the correction", "known_error": "Hydrogen's levels were 0.09 eV from measured ones on average in eight semiconductors, though in wide gaps it came out deep where a shallow state is also seen."}, "notes": ["Charges from +1 to −1 were calculated, in a supercell of 48 atoms whose images lie 10.2 Å apart. There, at one mean-value k-point, away from Γ, VASP relaxed eleven defect structures with PBEsol, and then, with r²SCAN+rVV10, the best at each charge that the defect held. A relaxation stops, often at its first step in the second functional, once it is predicted to gain under 4 meV more in the first or 8 meV in the second, and that gain is counted. One that runs out of steps may have up to 50 meV left. The size correction (after Kumagai and Oba) uses a static permittivity of 6.8 to 12.5 by axis.", "Only its likeliest places were calculated, so a lower one may have been missed. Only the nearest neighbours are listed, so longer bonds may be left out.", "The remaining notes are on the crystal's structure and ground state.", "The gap of a halide in r²SCAN+rVV10 is typically 25 to 35% too narrow, by our tests.", "With spin–orbit coupling a gap in r²SCAN+rVV10 is usually too narrow, so it needn't be nearer the real one than the gap without."], "caution": "Some of these results are doubtful; see the notes after them.", "structure": {"cell": {"a": 9.215, "b": 4.387, "c": 11.785}, "sites": [["Sr", "2e", 0.25, 0, 0.2379], ["Th", "2f", 0.25, 0.5, 0.7657], ["Br", "2e", 0.25, 0, 0.592], ["Br", "2f", 0.25, 0.5, 0.0487], ["Br", "4i", 0.0672, 0, 0.8638], ["Br", "4j", 0.0491, 0.5, 0.3483]], "relaxed_in": "r²SCAN+rVV10", "starting_structure": "a calculated one from the Materials Project"}, "values": {"host_band_gap_eV": 3.81, "stable_charges": [1, -1], "transition_levels": [{"charges": "+1/-1", "above_valence_band_eV": 2.28, "below_conduction_band_eV": 1.53}]}, "ground_state": {"method": "r²SCAN+rVV10", "program": "our DFT code", "energy_above_hull_meV_per_atom": 32, "magnetic_order": "none"}, "notes_on_the_results": {"notes": ["VASP then ran HSE06 on four of the defect's structures and on the perfect cell, with the atoms held. Those are the states that were stable in r²SCAN or might become so, and the hybrid hasn't tested any other charge. The valence-band top is the perfect cell's highest level, moved by r²SCAN's step from its k-point to the true top, and the gap of 3.8 eV is HSE06's by our DFT code. These values leave out spin–orbit coupling, which narrows the ground state's gap by 0.17 eV.", "As the Fermi level rises through the gap, the defect's charge goes from +1 to −1. (+1/−1) lies 2.28 eV above the valence-band top and 1.53 eV below the conduction-band bottom. It takes more than one electron at once (negative U), and there the charge 0 lies 0.96 eV higher.", "Counting from the valence-band top, the study from r²SCAN+rVV10's energies, in the same gap, has (+1/−1) at 2.23 eV.", "At a charge of +1, it has 1 Br at 1.46 Å. At a charge of −1, it has 1 Th at 2.02 Å.", "Much of the conduction-band bottom lies on Th, whose 5f levels r²SCAN+rVV10 misplaces, so the defect's levels are less sure than usual.", "HSE06 often makes so wide a gap too narrow, by a few tenths of an eV or, in the widest, by over 2 eV, so levels may lie further from one edge or both than is given, and one just inside the true gap may be missed."]}, "run_times": {"this_property": ["Our DFT code, r²SCAN single point, 2 runs (16 atoms): 13 s (24 k-points) and 20 s (84 k-points) on 4 vCPUs (AMD EPYC).", "Our DFT code, r²SCAN single point with band energies (16 atoms, 24 k-points, bands at 55 k-points): 13 s on 16 vCPUs (AMD EPYC).", "Our DFT code, r²SCAN single point with band energies (16 atoms, 24 k-points, bands at 14 k-points): 16 s on 4 vCPUs (AMD EPYC).", "Our DFT code, HSE06 single point with band energies (16 atoms, 30 k-points, bands at 1 k-point): 41 s on 32 vCPUs (AMD EPYC).", "Our DFT code, r²SCAN single point with band energies (16 atoms, 48 k-points, bands at 4 k-points): 24 s on 4 vCPUs (Intel Xeon).", "Our DFT code, r²SCAN DFPT Γ-point phonons, permittivity and Born charges with their ground state (16 atoms, 36 k-points, further k-points of its own for the field's response): 66 s on 16 vCPUs (Intel Xeon).", "pydefect, finite-size charge corrections, 20 runs: 2 to 4 s each on 4 vCPUs, summing to 46 s.", "Its runs, timed or not, include those on the perfect crystal, and the semilocal search for the defect's structures."]}}